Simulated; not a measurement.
{"formula": "Ag6AuZn5", "space_group": "Immm", "property": "Mössbauer parameters", "of": {"nucleus": "197Au"}, "method": {"name": "r²SCAN", "program": "dft", "known_error": "Those of linear gold(I) were 11 to 38% too small, and those of square-planar gold(III) up to 1.9 mm/s off, most of all where the measured one is near zero."}, "notes": ["Spin–orbit coupling is left out, which can move the gradients at and beside Au. In our tests it moved some heavy elements' by next to nothing, and Bi's in Bi₂Se₃ by over half.", "Where the asymmetry is near 1, the signs and Vzz's axis say little."], "values": {"sites": {"Au": {"isomer_shift_mm_per_s": null, "quadrupole_splitting_mm_per_s": -0.3, "Vzz_1e21_V_per_m2": -2.56, "asymmetry": 0.85, "Vzz_axis": "along b"}}}, "structure": {"cell": {"a": 4.205, "b": 7.226, "c": 12.523}, "sites": [["Ag", "4g", 0, 0.2726, 0], ["Ag", "8l", 0, 0.2357, 0.33], ["Au", "2b", 0, 0.5, 0.5], ["Zn", "2c", 0.5, 0.5, 0], ["Zn", "4i", 0, 0, 0.1558], ["Zn", "4j", 0.5, 0, 0.3243]], "relaxed_in": "r²SCAN", "starting_structure": "a calculated one from the Alexandria database"}, "ground_state": {"method": "r²SCAN", "program": "dft", "energy_above_hull_meV_per_atom": 34, "magnetic_order": "none"}, "notes_on_the_results": {"notes": ["The parameters are for atoms at rest. Velocities are for the γ ray of 77.3 keV. The splitting has the sign of eQVzz, for the ground level's tabulated quadrupole moment Q of +547 mb (Stone, IAEA, INDC(NDS)-0833, 2021).", "At Au the isomer shift comes out as +1.10 mm/s.", "By Löwdin's projections in the DFT code, Au's d orbitals hold 9.80 electrons, and dxy + dx²−y² − (dxz + dyz)/2 − dz² is 0.00, with z along the axis of Vzz. These counts move charge from anions to cations, so they compare only between sites with like neighbours, and to about 0.03 electron. A positive imbalance makes Vzz more positive, but uneven p orbitals, which aren't counted, often outweigh it.", "The isomer shift is against a source in Pt, from the density at the nucleus by a straight line that is fitted to the measured shifts of 12 sites. It misses those by nearly a fifth of their range, so the shift isn't given as a value."]}, "run_times": {"this_property": ["r²SCAN single point with electric field gradients (12 atoms, 1,080 k-points): 84 s on 4 vCPUs (Intel Xeon).", "r²SCAN single point with electric field gradients on a coarser k-mesh as a check (12 atoms, 480 k-points): 13 s on 4 vCPUs (AMD EPYC).", "r²SCAN single point (12 atoms, 480 k-points): 27 s on 16 vCPUs (Intel Xeon).", "Together these used 14 vCPU-minutes."]}}